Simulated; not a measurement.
{"formula": "In(OH)3", "space_group": "R-3", "property": "relaxed structure and ground state", "method": {"name": "revPBE", "program": "dft", "in_general": "The crystal is relaxed with density functional theory in a plane-wave PAW code, using revPBE, a GGA functional, with spin. DFT starts from a learned potential's guess (PET-MAD or PET-OMat) where that lies near the starting structure, and from the starting structure too where the guess goes far. A few collinear magnetic orders are tried wherever a moment survives, and the relaxation keeps the starting symmetry unless such an order lowers it. All this is at 0 K, for perfectly ordered crystals, without zero-point energy, spin–orbit coupling, a Hubbard U or long-range dispersion forces.", "caveats": ["The real crystal is cubic, with each H in one of two places at random. This is an ordered model of it."]}, "values": {"volume_Å3_per_atom": 9.73, "density_g_per_cm3": 4.04, "formation_energy_eV_per_atom": -1.114, "band_gap_eV": 2.77, "least_direct_gap_eV": 2.82, "magnetic_order": "none"}, "structure": {"cell": {"a": 11.593, "c": 7.024}, "sites": [["In", "3a", 0, 0, 0], ["In", "9e", 0.5, 0, 0], ["O", "18f", 0.0086, 0.1632, 0.1755], ["O", "18f", 0.0523, 0.2715, 0.6018], ["H", "18f", 0.0203, 0.5975, 0.6542], ["H", "18f", 0.0699, 0.8802, 0.7386]], "relaxed_in": "revPBE", "starting_structure": "a calculated one from the Materials Project", "before_relaxation": {"space_group": "R-3", "cell": {"a": 11.299, "c": 6.842}, "sites": [["In", "3a", 0, 0, 0], ["In", "9e", 0.5, 0, 0], ["O", "18f", 0.0059, 0.1628, 0.1761], ["O", "18f", 0.0541, 0.2744, 0.6059], ["H", "18f", 0.0256, 0.6002, 0.6485], ["H", "18f", 0.0758, 0.8808, 0.7379]]}}, "notes_on_the_results": {"notes": ["Relaxed In(OH)₃: space group R-3, 28 atoms in the primitive cell, 9.73 Å³ per atom, 4.04 g/cm³", "Neighbours: In1 has 6 O at 2.22 Å [InO₆ octahedron]. In2 has 6 O (4 at 2.21 and 2 at 2.25 Å) [InO₆ octahedron]. O1 has 1 H at 0.99 Å and 2 In at 2.21 and 2.22 Å (In–O–In 135°). O2 has 1 H at 0.99 Å and 2 In at 2.21 and 2.25 Å (In–O–In 133°). H1 has 1 O at 0.99 Å, and faces 1 O at 1.96 Å (O–H···O 176°). H2 has 1 O at 0.99 Å, and faces 1 O at 1.78 Å (O–H···O 173°).", "Formation energy: −1.114 eV per atom, from tetragonal In (space group I4/mmm), O₂ molecules and H₂ molecules.", "Magnetism: no moments survive from a start with parallel spins.", "Band gap (revPBE): 2.77 eV, indirect, from the zone-boundary point k = (0, 1, 0.5) to Γ. The least direct gap is 2.82 eV, at Γ. Here k is in the reciprocal axes of the conventional cell."]}, "run_times": {"this_calculation": ["The learned potential PET-MAD, first guess at the structure, which DFT may not use (28 atoms): 15 s on 4 vCPUs (AMD EPYC).", "revPBE single point, 2 runs (28 atoms): 10 s (32 k-points, spin-polarised) and 10 s (175 k-points) on 4 vCPUs (AMD EPYC).", "revPBE relaxation (28 atoms, 32 k-points, 7 steps): 11 s on 4 vCPUs (AMD EPYC).", "revPBE single point with band energies, 2 runs (28 atoms, 32 k-points): 5 s (bands at 6 k-points) and 13 s (bands at 41 k-points) on 4 vCPUs (AMD EPYC).", "Together these used 4.3 vCPU-minutes."]}}